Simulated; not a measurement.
{"formula": "Ba2EuNpO6", "space_group": "P-1", "property": "relaxed structure and formation energy", "method": {"name": "r²SCAN+U (U = 1 eV on Np)", "program": "dft", "known_error": "On 18 oxides and halides of Np and Pu in our tests, each left out of the fit of its elements' energies, it missed measured formation enthalpies by 0.04 eV per atom on average, but, partly against estimated enthalpies, it put some halides 0.05 to 0.27 too low. Its competing phases and elements may have used any of our builds. Put on one zero, their energies agreed within 0.13 meV per atom in nine of ten, but about one magnetic run in fifty ended in another state."}, "notes": ["A learned potential took the relaxation's first steps, and DFT finished it. No distortion of lower symmetry was looked for, except any that an order of spins or orbitals brings, so the crystal may be unstable against one.", "The values with spin–orbit coupling rest on a further run, with no atom moved and the spins started along c. All the others leave it out.", "The hull is built from a list of measured and predicted phases of these elements, in the same method. Most of those were relaxed by a learned potential and then loosely by DFT, which in a few left the potential's cell as it was.", "The energies of the metals with a U, and of O₂, F₂ and Cl₂, each have a shift that is fitted to measured formation enthalpies.", "A label such as Ba1 counts that element's sites, in the structure's order.", "The formation energy is relative to bcc Ba, distorted bcc Eu (antiferromagnetic in r²SCAN), Np's fitted energy and O₂'s fitted energy.", "r²SCAN can make the volume of a compound of divalent Eu 5% too small. It also binds trivalent Eu too weakly, by about 0.6 eV for each Eu atom beyond its usual error, in our test against measurement.", "The moments on neptunium are the spins alone, without the orbital moment, which opposes the spin and is usually as large or larger. The real moments on neptunium, and their order, may be quite different, or they may vanish.", "Neptunium has no stable isotope, so this crystal is radioactive.", "The formation energy isn't corrected for spin–orbit coupling.", "r²SCAN+U can choose the wrong magnetic order, or give one to a crystal that really has none.", "With a U, an order of the f orbitals can distort a crystal far more than it really does."], "caution": "Some of these results are doubtful; see the notes after them.", "structure": {"cell": {"a": 6.201, "b": 6.226, "c": 8.763, "alpha": 90.4, "beta": 90.12, "gamma": 90.03}, "sites": [["Ba", "2i", 0.0226, 0.5034, 0.2537], ["Ba", "2i", 0.4747, 0.0067, 0.7461], ["Eu", "1a", 0, 0, 0], ["Eu", "1h", 0.5, 0.5, 0.5], ["Np", "1b", 0, 0, 0.5], ["Np", "1e", 0.5, 0.5, 0], ["O", "2i", 0.0239, 0.9201, 0.7398], ["O", "2i", 0.204, 0.2727, 0.5361], ["O", "2i", 0.2407, 0.295, 0.9571], ["O", "2i", 0.2739, 0.7961, 0.457], ["O", "2i", 0.2927, 0.7555, 0.0404], ["O", "2i", 0.4853, 0.4246, 0.231]], "relaxed_in": "r²SCAN+U (U = 1 eV on Np)", "before_relaxation": {"source": "a guess, made by putting other elements into another crystal's structure, and relaxing or resizing it with learned potentials", "space_group": "P2_1/c", "cell": {"a": 6.19, "b": 6.196, "c": 10.68, "beta": 125.17}, "sites": [["Ba", "4e", 0.2567, 0.0255, 0.7495], ["Eu", "2a", 0, 0, 0], ["Np", "2d", 0.5, 0, 0.5], ["O", "4e", 0.189, 0.0207, 0.2658], ["O", "4e", 0.2761, 0.7064, 0.039], ["O", "4e", 0.3399, 0.2352, 0.0445]]}}, "values": {"formation_energy_eV_per_atom": -3.297, "energy_above_hull_meV_per_atom": 0, "band_gap_eV": 0.0, "states_at_fermi_level_per_eV_per_atom": 0.53, "unenhanced_sommerfeld_coefficient_mJ_per_K2_per_mol_of_atoms": 1.24, "density_g_per_cm3": 7.46, "volume_Å3_per_atom": 16.92, "magnetic_order": "ferrimagnetic", "kind_of_order_is_decided_in_this_method": false, "net_moment_μB_per_formula_unit": 0.46, "band_gap_with_spin_orbit_eV": 0.0, "states_at_fermi_level_with_spin_orbit_per_eV_per_atom": 0.53, "dimensions_of_bonding": 3, "is_polar": false, "nearest_neighbours_Å": {"Np–O": 2.07, "Eu–O": 2.34, "Ba–O": 2.65}, "neighbours": {"Ba1 and Ba2": "9 O at 2.65 to 3.45 Å [more O from 3.55 Å]", "Eu1 and Eu2": "6 O at 2.34 to 2.40 Å [EuO₆ octahedron]", "Np1": "6 O (2 at 2.14, 2 at 2.15 and 2 at 2.17 Å) [NpO₆ octahedron]", "Np2": "6 O (2 at 2.07 and 4 at 2.08 Å) [NpO₆ octahedron]", "O1 and O6": "1 Np at 2.08 to 2.17 Å, 1 Eu at 2.34 to 2.40 Å and 3 Ba (2 at 2.65 to 2.92 and 1 at 3.37 to 3.45 Å)", "O2, O3, O4 and O5": "1 Np at 2.07 to 2.15 Å, 1 Eu at 2.34 to 2.40 Å and 3 Ba at 2.67 to 3.23 Å"}, "shortest_distances_of_other_pairs_Å": {"Ba–Np": 3.65, "Ba–Eu": 3.66}, "lowest_mixture_of_other_formulas": [{"formula": "Ba3NpO6", "space_group": "P2_1/c", "share_of_atoms": 0.667, "formation_energy_eV_per_atom": -3.19, "structure_is_from": "our own calculations"}, {"formula": "Eu3NpO6", "space_group": "R-3", "share_of_atoms": 0.333, "formation_energy_eV_per_atom": -3.412, "structure_is_by_analogy": true}], "energy_above_that_mixture_meV_per_atom": -33}, "notes_on_the_results": {"notes": ["One structure of this formula that might lie lower, Ba₂EuNpO₆ (structure by analogy, space group P2_1/c, with 20 atoms in its primitive cell), went uncalculated, so the energy above the hull may be too low.", "The states at the Fermi level are averaged over about 0.1 eV. Its bands overlap so little that this average may be what gives it most of them, so they and the Sommerfeld coefficient are only rough.", "The crystal's relaxation began in space group P2_1/c with 20 atoms in the primitive cell, and didn't keep that symmetry.", "Through its 9 O, each Ba shares faces with 1 Eu and 1 Np, edges with 6 Ba, 3 Eu and 3 Np, and corners with 6 Ba. Through its 6 O, each Eu shares faces with 2 Ba, edges with 6 Ba, and corners with 6 Np. Through its 6 O, each Np shares faces with 2 Ba, edges with 6 Ba, and corners with 6 Eu.", "No other structure of this formula was found to lie lower.", "Its Eu has a moment of about 6 μB, which marks it as trivalent, or nearly so. The real trivalent ion has no moment in its ground state, since its orbital moment, which is left out here, cancels its spin. r²SCAN+U also puts its one empty majority-spin 4f level at or just above the Fermi level, which closes any real gap or makes it far too narrow.", "The magnetic order is undecided, since the lowest states are too close to rank with confidence.", "Occupations of the f shells' natural orbitals, out of 1 for each spin, with U = 1 eV on Np: Np1, majority 1.00, 0.99, 0.32, 0.28, 0.19, 0.10, 0.09 and minority 0.18 × 2, 0.17, 0.08 × 2, 0.05, 0.00; Np2, majority 1.00, 0.38 × 2, 0.36, 0.14 × 2, 0.13 and minority 0.26 × 2, 0.25, 0.12 × 3, 0.00. These 5f orbitals are found without spin–orbit coupling, which would mix them, so the real states are combinations of them.", "The electrons with a U may settle in several states, and this is the lowest that a search found in this cell. The orbitals with a U have less symmetry than the starting structure, and the atoms were free to follow.", "It has no gap, as the valence and conduction bands overlap, by at least 0.10 eV. r²SCAN puts europium's filled 4f states too high, which often closes a gap, and then makes its magnetic order unreliable. In that functional the crystal's electrons nearly fill whole bands, so the real one may well be a semiconductor."]}, "run_times": {"relaxation_and_ground_state": ["The learned potential PET-OMat, first guess at the structure, which DFT may not use (20 atoms): 10 s on 4 vCPUs (Intel Xeon).", "r²SCAN+U single point, with its SCF unconverged (20 atoms, 36 k-points, spin-polarised): 5.3 min on 4 vCPUs (Intel Xeon).", "r²SCAN+U single point, with its SCF unconverged, 9 runs (spin-polarised): from 2.2 min (20 atoms, 36 k-points) to 18 min (20 atoms, 256 k-points) on 16 vCPUs, summing to 76 min.", "r²SCAN+U single point, 45 runs (spin-polarised): from 67 s (20 atoms, 60 k-points, light settings) to 48 min (40 atoms, 32 k-points, light settings) on 16 vCPUs, summing to 10 h.", "r²SCAN+U single point, 2 runs (20 atoms, 256 k-points, spin-polarised): 31 to 39 min each on 32 vCPUs (Intel Xeon).", "r²SCAN+U single point, 4 runs (20 atoms, 18 k-points, spin-polarised, light settings): 1.7 to 3.7 min each on 4 vCPUs (Intel Xeon), summing to 11 min.", "r²SCAN+U search for the lowest filling of the orbitals, 3 runs (20 atoms, 8 k-points, spin-polarised, light settings): 8.7 to 17 min each on 4 vCPUs (Intel Xeon), summing to 36 min.", "r²SCAN+U relaxation, 2 runs (20 atoms, spin-polarised): 12 min (108 k-points, 6 steps) and 22 min (120 k-points, 11 steps) on 16 vCPUs (Intel Xeon).", "r²SCAN+U relaxation, 4 runs (spin-polarised): from 41 min (20 atoms, 108 k-points, 6 steps) to 3.2 h (40 atoms, 60 k-points, 15 steps) on 32 vCPUs, summing to 6.4 h.", "r²SCAN+U relaxation, with its SCF unconverged, 4 runs (spin-polarised): from 5.1 min (20 atoms, 108 k-points) to 21 min (40 atoms, 60 k-points) on 16 vCPUs (Intel Xeon), summing to 47 min.", "r²SCAN+U relaxation, with its SCF unconverged (40 atoms, 128 k-points, spin-polarised): 23 min on 32 vCPUs (Intel Xeon).", "r²SCAN+U relaxation, unfinished (40 atoms, 128 k-points, spin-polarised): 5.0 h on 32 vCPUs (Intel Xeon).", "r²SCAN+U single point with band energies, 2 runs (20 atoms, 256 k-points, spin-polarised): 8.3 min (bands at 58 k-points) and 17 min (bands at 354 k-points) on 16 vCPUs (Intel Xeon).", "r²SCAN+U single point with density of states (20 atoms, 60 k-points, 480-point k-mesh for the density of states, spin-polarised): 3.5 min on 16 vCPUs (Intel Xeon).", "r²SCAN+U+SOC single point with density of states (20 atoms, 60 k-points, 480-point k-mesh for the density of states): 24 min on 32 vCPUs (Intel Xeon).", "Together these used 640 vCPU-hours."]}}